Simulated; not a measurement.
{"formula": "Ca3MgZn", "space_group": "Pm-3m", "property": "magnetic ground state among collinear orders", "method": {"name": "r²SCAN", "program": "dft", "known_error": "On metals with no moment on V to Ni or in an f shell in our tests, it told rightly whether a magnet has a net moment or is an antiferromagnet in 4 of 7, gave moments to 7 of 18 that have no magnetic order, and made weak magnets' moments several times too large. Its competing phases and elements may have used any of our builds. Put on one zero, their energies agreed within 0.13 meV per atom in nine of ten, but about one magnetic run in fifty ended in another state."}, "notes": ["The moments are spins alone, and a site's is that within a sphere whose radius is about 0.4 of its atom's shortest bond.", "A label such as Ca2 counts that element's sites, in the structure's order.", "r²SCAN can give a metal moments that are too large, or that the real one lacks, and can choose the wrong order."], "caution": "Some of these results are doubtful; see the notes after them.", "structure": {"cell": {"a": 7.72}, "sites": [["Ca", "1a", 0, 0, 0], ["Ca", "8g", 0.2687, 0.2687, 0.2687], ["Mg", "3d", 0.5, 0, 0], ["Zn", "3c", 0, 0.5, 0.5]], "relaxed_in": "r²SCAN", "starting_structure": "a calculated one from the Alexandria database"}, "values": {"magnetic_order": "ferromagnetic", "kind_of_order_is_decided_in_this_method": false, "net_moment_μB_per_formula_unit": 0.65, "magnetisation_T": 0.05, "site_moments_μB": {"Ca2": 0.06, "Zn": 0.15}, "spin_polarisation_at_fermi_level_percent": -15, "list_of_orders": [{"order": "parallel spins", "energy_meV_per_magnetic_atom": 0}, {"order": "no moments", "energy_meV_per_magnetic_atom": 30}]}, "ground_state": {"method": "r²SCAN", "program": "dft", "energy_above_hull_meV_per_atom": 78}, "notes_on_the_results": {"notes": ["A rougher run with slight opposed spins ended close enough in energy to parallel spins that those may not be the lowest, so the kind of order isn't decided.", "By their coarse meshes of k-points, the list's energies can be several meV off.", "The polarisation is averaged over about 0.1 eV, and is negative since it favours the minority spin.", "This is the lowest state found from five collinear starts. The list's distances and energies, per Zn, are from rougher runs with fewer k-points, on the structure relaxed from parallel spins. With the full k-points, and relaxed only where that promised a gain, the best other state lies 31 meV per Zn higher. Most of the moment lies outside the spheres of the atoms that count as magnetic, so these energies aren't couplings between those atoms' spins. One rougher run, whose opposed spins are slight within the atomic spheres, ended 14.4 meV per Zn above parallel spins, and isn't counted among the other states. So parallel spins may lead by less or not at all."]}}